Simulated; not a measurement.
{"series": "Loss of a proton from Pt(II) with 1 × L, at a net charge of 0", "what_changes": "the ligand L", "about": "These values are gathered from the members' own records, and the series may have further members that aren't given here. A pair of members is compared in the methods that have both. The methods disagree on it if two put it in opposite orders, each by more than any stated margin, and it's otherwise too close to tell if one is within that margin. Signs are counted likewise. A percentage is null where the mean size is within the margin. Agreement between methods doesn't show that they're right.", "quantities": [{"quantity": "pKa, with 12 outer waters", "methods_and_checks": ["Single points in def2-TZVPD and SMD water, with any CCSD(T) in a local approximation (DLPNO) and near its basis limit, on B3LYP-D4's structures and vibrations of the lowest forms that a learned potential proposed, at 25 °C. Any CCSD(T) has ωB97M-V's outer waters. All methods share their arrangements, which scatter by about 6 kJ/mol a solute, so small differences between members may be chance. Against 183 pKa values of complexes and oxoacids that were measured, or follow from measured constants, ωB97M-V's values with 12 outer waters were 1.6 powers of ten off on average (26% of their mean size), with a mean error of −0.3. The other methods' average misses were: PBE0-D3(BJ) 2.2, r²SCAN-D4 2.6, CCSD(T) 2.1 (on 81). Between like-charged cases that differ only in the ion or the ligand, the 1548 changes were off by 55% of their measured mean size, and 90% of the 1221 of a power of ten or more had the right sign. Within one oxidation state, the 563 changes were off by 80% of their measured mean size, and 85% of the 362 of a power of ten or more had the right sign. The check of ωB97M-V, whose marks were 2 powers of ten, 50% and 85%, was missed. "], "members": [{"member": "malonate", "note": "[Pt(C₃H₂O₄)(H₂O)₂] ⇌ [Pt(C₃H₂O₄)(OH)(H₂O)]⁻ + H⁺. Its record lists a doubt.", "ωB97M-V": 6.8, "PBE0-D3(BJ)": 5.3, "r²SCAN-D4": 5.5, "CCSD(T)": 7.3}, {"member": "oxalate", "note": "[Pt(C₂O₄)(H₂O)₂] ⇌ [Pt(C₂O₄)(OH)(H₂O)]⁻ + H⁺.", "ωB97M-V": 4.8, "PBE0-D3(BJ)": 4.8, "r²SCAN-D4": 3.0, "CCSD(T)": 5.6}, {"member": "sulfate", "note": "[Pt(SO₄)(H₂O)₃] ⇌ [Pt(SO₄)(OH)(H₂O)₂]⁻ + H⁺.", "ωB97M-V": 5.2, "PBE0-D3(BJ)": 4.4, "r²SCAN-D4": 3.2, "CCSD(T)": 5.2}], "agreement": {"margin": 0.5, "all methods": {"on_each_member's_sign": {"agree": 3, "disagree": 0}, "on_each_pair's_order": {"agree": 1, "disagree": 0, "too_close_to_tell": 2}}, "PBE0-D3(BJ) against ωB97M-V": {"on_each_member's_sign": {"agree": 3, "disagree": 0}, "on_each_pair's_order": {"agree": 1, "disagree": 0, "too_close_to_tell": 2}, "mean_difference": -0.767, "mean_absolute_difference_as_percent_of_the_mean_size": 13.7, "mean_absolute_difference_in_changes_between_members_as_percent_of_their_mean_size": 75.0}, "r²SCAN-D4 against ωB97M-V": {"on_each_member's_sign": {"agree": 3, "disagree": 0}, "on_each_pair's_order": {"agree": 2, "disagree": 0, "too_close_to_tell": 1}, "mean_difference": -1.7, "mean_absolute_difference_as_percent_of_the_mean_size": 30.4, "mean_absolute_difference_in_changes_between_members_as_percent_of_their_mean_size": 35.0}, "CCSD(T) against ωB97M-V": {"on_each_member's_sign": {"agree": 3, "disagree": 0}, "on_each_pair's_order": {"agree": 2, "disagree": 0, "too_close_to_tell": 1}, "mean_difference": 0.433, "mean_absolute_difference_as_percent_of_the_mean_size": 7.7, "mean_absolute_difference_in_changes_between_members_as_percent_of_their_mean_size": 40.0}}}, {"quantity": "pKa, with no outer waters", "methods_and_checks": ["Single points in def2-TZVPD and SMD water, with any CCSD(T) in a local approximation (DLPNO) and near its basis limit, on B3LYP-D4's structures and vibrations of the lowest forms that a learned potential proposed, at 25 °C. Each species' form was chosen by ωB97M-V, allowing for outer waters, and so needn't be its lowest without them, or in another method. Against 184 pKa values of complexes and oxoacids that were measured, or follow from measured constants, ωB97M-V's values with no outer waters were 3.7 powers of ten off on average (61% of their mean size), with a mean error of −1.6. The other methods' average misses were: PBE0-D3(BJ) 3.7, r²SCAN-D4 3.6, LC-ωPBE-D3(BJ) 3.8, CCSD(T) 4.3 (on 98). Between like-charged cases that differ only in the ion or the ligand, the 1583 changes were off by 91% of their measured mean size, and 87% of the 1256 of a power of ten or more had the right sign. Within one oxidation state, the 564 changes were off by 118% of their measured mean size, and 85% of the 363 of a power of ten or more had the right sign. The check of ωB97M-V, whose marks were 2 powers of ten, 50% and 85%, was missed. "], "members": [{"member": "malonate", "note": "[Pt(C₃H₂O₄)(H₂O)₂] ⇌ [Pt(C₃H₂O₄)(OH)(H₂O)]⁻ + H⁺. Its record lists a doubt.", "ωB97M-V": 3.2, "PBE0-D3(BJ)": 5.5, "r²SCAN-D4": 4.0, "LC-ωPBE-D3(BJ)": 5.9, "CCSD(T)": 5.4}, {"member": "oxalate", "note": "[Pt(C₂O₄)(H₂O)₂] ⇌ [Pt(C₂O₄)(OH)(H₂O)]⁻ + H⁺.", "ωB97M-V": 2.5, "PBE0-D3(BJ)": 4.5, "r²SCAN-D4": 3.0, "LC-ωPBE-D3(BJ)": 5.2, "CCSD(T)": 5.0}, {"member": "sulfate", "note": "[Pt(SO₄)(H₂O)₃] ⇌ [Pt(SO₄)(OH)(H₂O)₂]⁻ + H⁺.", "ωB97M-V": 1.3, "PBE0-D3(BJ)": 3.6, "r²SCAN-D4": 1.9, "LC-ωPBE-D3(BJ)": 4.2, "CCSD(T)": 3.0}], "agreement": {"margin": 0.5, "all methods": {"on_each_member's_sign": {"agree": 3, "disagree": 0}, "on_each_pair's_order": {"agree": 2, "disagree": 0, "too_close_to_tell": 1}}, "PBE0-D3(BJ) against ωB97M-V": {"on_each_member's_sign": {"agree": 3, "disagree": 0}, "on_each_pair's_order": {"agree": 3, "disagree": 0}, "mean_difference": 2.2, "mean_absolute_difference_as_percent_of_the_mean_size": 94.3, "mean_absolute_difference_in_changes_between_members_as_percent_of_their_mean_size": 15.8}, "r²SCAN-D4 against ωB97M-V": {"on_each_member's_sign": {"agree": 3, "disagree": 0}, "on_each_pair's_order": {"agree": 3, "disagree": 0}, "mean_difference": 0.633, "mean_absolute_difference_as_percent_of_the_mean_size": 27.1, "mean_absolute_difference_in_changes_between_members_as_percent_of_their_mean_size": 15.8}, "LC-ωPBE-D3(BJ) against ωB97M-V": {"on_each_member's_sign": {"agree": 3, "disagree": 0}, "on_each_pair's_order": {"agree": 3, "disagree": 0}, "mean_difference": 2.77, "mean_absolute_difference_as_percent_of_the_mean_size": 118.6, "mean_absolute_difference_in_changes_between_members_as_percent_of_their_mean_size": 10.5}, "CCSD(T) against ωB97M-V": {"on_each_member's_sign": {"agree": 3, "disagree": 0}, "on_each_pair's_order": {"agree": 2, "disagree": 0, "too_close_to_tell": 1}, "mean_difference": 2.13, "mean_absolute_difference_as_percent_of_the_mean_size": 91.4, "mean_absolute_difference_in_changes_between_members_as_percent_of_their_mean_size": 42.1}}}]}